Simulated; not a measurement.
{"formula": "Cs3As2S4", "space_group": "C2/c", "property": "Bader charges", "method": {"name": "r²SCAN+rVV10, with Bader's analysis of the density", "program": "our DFT code", "known_error": "In our tests on over 100 crystals, our DFT code's and VASP's mean charges of an element differed by 0.01 e in the median, and by about 0.3 e at most, in perchlorates, where our DFT code's match a calculation with all the electrons."}, "notes": ["A Bader charge is not an oxidation state: in a salt it's usually smaller, and in an alloy it also counts how the atoms share the space.", "Our own script averages the atoms' charges, and gives any maximum of the density on a bond between two like atoms of a non-metal or metalloid to those atoms.", "Electrons between the atoms, as in an electride, count as an atom's unless the density has a maximum there."], "caution": "The crystal's structure or ground state is in some doubt; see the notes after the results.", "values": {"mean_charges_e": {"Cs": 0.81, "As": 0.57, "S": -0.9}, "mean_basin_volumes_Å3": {"Cs": 38.0, "As": 23.5, "S": 35.9}}, "structure": {"cell": {"a": 15.569, "b": 11.814, "c": 6.749, "beta": 80.56}, "sites": [["Cs", "4e", 0, 0.093, 0.25], ["Cs", "8f", 0.1493, 0.392, 0.9581], ["As", "8f", 0.1807, 0.1906, 0.4984], ["S", "8f", 0.0832, 0.3216, 0.4888], ["S", "8f", 0.1647, 0.1077, 0.7901]], "relaxed_in": "r²SCAN+rVV10", "starting_structure": "a calculated one from the Alexandria database"}, "ground_state": {"method": "r²SCAN+rVV10", "program": "our DFT code", "energy_above_hull_meV_per_atom": 75, "magnetic_order": "ferromagnetic", "kind_of_order_is_decided_in_this_method": false}, "notes_on_the_results": {"notes": ["The remaining notes are on the crystal's structure and ground state.", "The crystal's relaxation moved far from the starting structure.", "The magnetic order is undecided, since a rougher run with opposed spins, which are slight within the atomic spheres, ended near or below parallel spins and wasn't followed up. DFT often gives a metal weak moments that the real one lacks, so this one's may not be real.", "The ground state's bands, in r²SCAN+rVV10, touch or overlap only slightly, and that functional can close a real gap."]}, "run_times": {"this_property": ["Our DFT code, r²SCAN+rVV10 single point with Bader charges (18 atoms, 175 k-points, spin-polarised): 2.2 min on 16 vCPUs (Intel Xeon)."]}}